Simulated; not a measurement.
{"formula": "GeSe", "space_group": "Pnma", "property": "band gap under pressure", "method": {"name": "r²SCAN+rVV10, from cells of slightly less and more volume with the shape and atoms relaxed, at 0 K", "program": "dft", "known_error": "In our tests of r²SCAN on nine mostly stiff crystals without moments, the gap's dE/d ln V was on average 1.0 eV from the measured one and its dE/dP 7 meV per GPa, though a soft crystal's error per GPa can be many times that."}, "notes": ["Its molecules, chains or layers are only weakly bound to one another, so the modulus, and any slope per GPa, is rough.", "The remaining notes are on the crystal's structure and ground state.", "A real form can lie above another if it is made at high pressure or temperature. DFT can also misrank two forms, as r²SCAN puts rutile above anatase, and hcp Co above bcc."], "caution": "The crystal's structure or ground state is in some doubt; see the notes after the results.", "values": {"gap_slope_with_pressure_meV_per_GPa": -61.9, "gap_slope_with_log_volume_eV": 1.59, "least_direct_gap_slope_with_log_volume_eV": 1.59, "hydrostatic_bulk_modulus_GPa": 25.8}, "measured": ["The measured bulk modulus is 37.9 GPa (quoted by Hashimzade et al., arXiv:1303.2197, 2013).", "Crystals usually soften as they warm, so a modulus that is measured at room temperature tends to lie below the true one at 0 K.", "Measured: bulk modulus 37.9 GPa."], "structure": {"cell": {"a": 10.957, "b": 3.798, "c": 4.547}, "sites": [["Ge", "4c", 0.1242, 0.25, 0.1164], ["Se", "4c", 0.3518, 0.25, 0.9896]], "relaxed_in": "r²SCAN+rVV10", "starting_structure": "a measured one from the Crystallography Open Database"}, "ground_state": {"method": "r²SCAN+rVV10", "program": "dft", "energy_above_hull_meV_per_atom": 29, "band_gap_eV": 1.03, "magnetic_order": "none"}, "notes_on_the_results": {"notes": ["With 2% less and more volume (steps of 0.02 in ln V), and the shape and atoms relaxed, the pressure changes by +0.55 and −0.48 GPa, which is a bulk modulus of 25.8 GPa. Each 1% of volume changes a by 0.43%, b by 0.01% and c by 0.56%.", "The r²SCAN+rVV10 gap changes by −29 meV when squeezed and by +35 meV when stretched, so dE/d ln V is 1.59 eV and dE/dP is −61.9 meV per GPa.", "The gap stays direct, so the least direct gap has nearly the same slope.", "The remaining notes are on the crystal's structure and ground state.", "The crystal lies 29 meV per atom above another structure of this formula, one from Alexandria in space group R-3m.", "At its size, the gap in r²SCAN+rVV10 is typically 20 to 40% too narrow, by our tests, and can be under half the real one."]}, "run_times": {"this_property": ["r²SCAN+rVV10 relaxation in a fixed cell, 6 runs (8 atoms, 210 k-points): from 5 s (1 step) to 41 s (6 steps) on 16 vCPUs (AMD EPYC), summing to 2.0 min.", "r²SCAN+rVV10 single point with band energies, 3 runs (8 atoms, 60 k-points, bands at 48 k-points): 11 to 12 s each on 4 vCPUs (AMD EPYC), summing to 35 s.", "Together these used 34 vCPU-minutes."]}}